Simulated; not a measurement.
{"formula": "TlBiMnBr6", "space_group": "P-31c", "property": "band gap", "method": {"name": "HSE06, without phonons or spin–orbit coupling, but for the values that name the coupling", "program": "dft", "known_error": "In our tests on 44 magnetic insulators of 3d metals, HSE06 missed the measured gap, mostly an edge of absorption, by 0.7 eV on average, and was usually too wide."}, "notes": ["Excitations within a partly filled d shell can absorb light far below this gap.", "That is with the moments along c, and is only an estimate, since a magnet's band edges may be other states in the two methods.", "The remaining notes are on the crystal's structure and ground state.", "r²SCAN+U+rVV10 can choose the wrong magnetic order, or give one to a crystal that really has none."], "caution": "The crystal's structure or ground state is in some doubt; see the notes after the results.", "values": {"band_gap_eV": 3.67, "gap_type": "direct", "valence_top_at": "Γ", "conduction_bottom_at": "Γ", "least_direct_gap_eV": 3.67, "band_gap_with_spin_orbit_eV": 2.67, "sizes_of_the_largest_moments_within_atomic_spheres_μB": {"Mn": 4.57}}, "structure": {"cell": {"a": 7.189, "c": 13.855}, "sites": [["Tl", "2b", 0, 0, 0], ["Bi", "2c", "1/3", "2/3", 0.25], ["Mn", "2d", "2/3", "1/3", 0.25], ["Br", "12i", 0.0178, 0.3805, 0.634]], "relaxed_in": "r²SCAN+U+rVV10 (U = 1.7 eV on Mn)", "starting_structure": "a calculated one from the Alexandria database"}, "ground_state": {"method": "r²SCAN+U+rVV10", "program": "dft", "energy_above_hull_meV_per_atom": 32, "band_gap_eV": 3.21, "band_gap_with_spin_orbit_eV": 2.21, "magnetic_order": "antiferromagnetic", "kind_of_order_is_decided_in_this_method": false}, "notes_on_the_results": {"notes": ["The gap with spin–orbit coupling is HSE06's, less the 1.00 eV that the coupling takes from the gap in r²SCAN+U+rVV10 on this structure.", "The remaining notes are on the crystal's structure and ground state.", "The magnetic order is undecided, since the lowest states are too close to rank with confidence. The spins lie 7.2 Å or more apart and hardly couple, so they would be paramagnetic at all but the lowest temperatures.", "The gap depends on the order: in r²SCAN+U+rVV10 and on the same k-points, another state, with a net moment of 5.0 μB per formula unit, has a gap that is 0.17 eV narrower."]}, "run_times": {"this_property": ["HSE06 single point with band energies (18 atoms, 12 k-points, bands at 5 k-points, spin-polarised): 3.8 min on 16 vCPUs (Intel Xeon).", "PBEsol+U single point (18 atoms, 2×2×2 k-mesh, spin-polarised): 13 s on 4 vCPUs (Intel Xeon).", "HSE06 single point (18 atoms, 12 k-points, spin-polarised): 17 s on 16 vCPUs (AMD EPYC).", "Together these used 66 vCPU-minutes."]}}